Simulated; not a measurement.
{"film": "amorphous In–Ga–Zn oxide (In:Ga:Zn = 3:1:2)", "defect": "one or two trapped holes", "series": "Trapped holes in amorphous In–Ga–Zn oxide (In:Ga:Zn = 3:1:2), from site to site", "method": "Plane-wave PAW DFT in our DFT code, at the one k-point (¼, ¼, ¼) and at the film's own fixed lattice. r²SCAN found the structures, with the middle of a smooth cutoff at 330 eV in the searches and then at 540 eV. HSE06, DD-PBE0 and HISS are single points at those structures, at 510 eV. DD-PBE0 has 1/ε∞ = 0.26 of exact exchange, by the film's calculated ε∞, and HISS is a double range-separated hybrid. An even number of electrons was relaxed without spin, and then tested for a lower magnetic state in r²SCAN, but not in the hybrids. \"HSE06, relaxed\" is no single point, but has each structure converged again in HSE06. At each charge DFT relaxed starting structures about the site. Where a first round of those gave a form of the wanted sort, with an even number of electrons, a learned potential proposed more. The lowest form of that sort was taken, which needn't be the lowest in the cell. Where hops were searched, it then settled, step by step, into any lower minimum that it reaches with its charge kept, either over less than 0.2 eV or, if that minimum is no hop away, by a way no higher than its lowest hop. The film wasn't annealed about it. No atom comes or goes, and charge 0 is the perfect film. At +2 two O are bonded, as a peroxide. The first starts lay within about 3.5 Å of the chosen O, and were followed wherever they relaxed to. At +1 one hole is trapped, within 4.2 Å of the chosen O, and may lie on other atoms. A single hole counts as trapped if two atoms have at least 0.45 of its spin in r²SCAN, by Hirshfeld's moments. r²SCAN tends to spread a hole, and to distort the film too little about it. It may find none where a hybrid would, and the hybrids' single points may bind one too weakly. That, or a missed form, would make the correlation energy U too low. So a hole was also relaxed in HSE06 directly, with the metals pushed back from one O near the defect, and the spin set there. It began from r²SCAN's lowest minimum, or from the form with no hole, and r²SCAN's starts may include its result. In \"HSE06, relaxed\", levels and comparisons between sites take the lower of the two forms, unless that hole went over 4.2 Å away. Where it's over 0.1 eV the lower, those comparisons leave out the other methods' values that involve this charge, as a film's means always do. They leave out those values in every method where HSE06's hole didn't stay at the defect, and r²SCAN's lies over 0.2 eV above one that spread or went elsewhere. A formation energy has the Fermi level at the same method's conduction edge and has Kumagai and Oba's correction for a charge's images. A level (q/q′) is the Fermi level at which those charges' lowest forms tie. Unless they say otherwise, levels are counted from the same method's conduction edge in the perfect cell, with its atoms at rest, so a positive one is in the band. The valence edge is that cell's highest filled level, and a level under it means that the holes would rather be in the band. Two charges' forms may lie at different places, and what is calculated from both then includes the energy of that move. The edges are from a 2×2×2 mesh through Γ. Electrons that spread over more than a quarter of the atoms are the band's, and give no value. Atoms' charges and spins, lengths and harmonic wavenumbers are r²SCAN's, the last with all but the defect's own atoms held. A free energy adds the ideal gases, those atoms' modes and an O₂'s spin states, less the chosen O's three modes for each O of the film that those atoms include or replace, and no other change in the film's vibrations or edges. To see whether the glass itself had relaxed, each of r²SCAN's forms was undone and relaxed, which can miss a gain. A form one hop away wasn't, and may include one. It's the end of a hop that was recorded, and others may end lower. In, Ga and Zn count as bonded to O, F or N within 2.65, 2.35 and 2.5 Å, and to Cl within 0.35 more. Two anions are bonded within 2.1 Å, or 2.3 with Cl. A metal's count of O leaves out an added O₂. Its bond to O is broken or made if it passes that length by 0.15 Å on both sides. Coordinates are in Å from the middle of the defect's anions, or from the O that has most of a lone hole, as are a form's distances to the chosen site and to other forms. The film's change leaves out any atom that is added or taken out, with its bonds.", "film's_making": "The film is modelled by 7 cubic, periodic and stoichiometric cells of 168 atoms, with no surface and no hydrogen of their own. A learned potential cooled each from a melt, at 10 K/ps from 1,900 to 700 K, at no pressure. 1 more of this film's cells was dropped for beginning to crystallise. r²SCAN relaxed the cells to zero pressure, though a cube keeps a shear stress of about 1 GPa, and aged them: it put a vacancy (neutral, and +2) or a proton at each O, or a hydride beside each metal atom, relaxed, undid that and relaxed again, and kept any form that was over 0.04 eV lower with no O–O or metal–metal bond. A wider search can still find lower ones. A sputtered or ALD film isn't made so, and its structure may differ.", "known_errors": "At 30 sites of ten such defects in three compositions, r²SCAN's search was repeated with up to twice the starts and other random shakes. Of their 55 forms, 51 kept their energy within 0.05 eV. The other four differed by 0.3 to 0.5 eV (20 to 35% of r²SCAN's mean gap), two each way, so a search can miss a lower form. In cells four times as large, relaxed again in r²SCAN at the lower cutoff and with no new search, 55 formation energies moved by 0.13 eV, and 39 levels by 0.12 (root mean squares; both about 9% of that gap). Those of charged added O, of two holes and of two trapped electrons moved by up to 0.5. One lone hole spread further there. At the same structures, 16 r²SCAN levels differed in VASP by 0.04 eV, and 47 formation energies by 0.08 (root mean squares; 3 and 6% of that gap). From each method's conduction edge, 27 two-electron levels of added O, and of N, F or Cl in an O's place, lay on average 0.60 eV higher in r²SCAN than in the RPA with G₀W₀'s edge, and 0.42 higher in HSE06 (20 and 14% of G₀W₀'s gap). DD-PBE0's and HISS's differed from the RPA's by 2 and 4% of it (root mean squares).", "lab_check": "No energy or level of this defect in an amorphous film was compared with a measurement, so those and their trends with composition are unchecked. We found no sound measured energy of a peroxide of In, Ga or Zn. In crystals, the enthalpies of making Li₂O₂, SrO₂ and BaO₂ from their metals' oxides and O₂ were compared with measured ones, at 298 K and with r²SCAN's harmonic modes. HSE06's were too high by 0.29 eV for each added O (a root mean square; 49% of their size), which misses our bar of 0.2 eV, DD-PBE0's by 49%, HISS's by 41% and r²SCAN's by 27%. HSE06's changes between metals were off by 17% of the measured changes, within our bar of 50%. In crystalline β-Ga₂O₃ a spin resonance is put down to a hole that traps itself on one O, though that is disputed. r²SCAN's search found none there, which is a miss. HSE06's direct relaxation was added after that, and so doesn't count, but traps one, with its level 0.14 eV (3% of the gap) over the valence edge. HSE06's gap of amorphous InGaZnO₄ is 21% under measured ones, and DD-PBE0's and HISS's are 8 to 9% over.", "cell": {"atoms": "In36 Ga12 Zn24 O96", "side_Å": 13.04, "film's_density_g/cm³": 6.19}, "site": "cell 3, site 99, an O that was chosen for having the largest share of its cell's highest filled level in r²SCAN", "that_O_in_the_perfect_film": {"its_metals_(and_how_many_O_each_has)": "Ga at 1.97 Å (6 O), Zn at 1.97 Å (4 O), Zn at 2.01 Å (4 O), Zn at 2.03 Å (5 O)", "Bader_charge_e": -1.3, "electron's_potential_energy_over_the_mean_at_O_eV": 0.44, "atoms_within_3.5_Å_of_it_xyz": "O 0.00 0.00 0.00; Ga 1.00 0.95 -1.40; Zn -1.79 0.81 -0.06; Zn -0.33 -1.73 -0.96; Zn -0.25 -0.79 1.86; O 0.43 -0.61 -2.52; O -2.14 0.09 1.82; O -0.09 -2.68 0.92; O 2.61 -0.23 -1.19; O 1.48 2.59 -0.28; O -0.53 1.98 -2.22; O -1.57 2.74 0.38; O -2.68 0.20 -1.72; O 0.59 0.22 3.23"}, "cell's_gap_eV": {"r²SCAN": 1.14, "HSE06": 2.22, "DD-PBE0": 3.0, "HISS": 3.11, "HSE06, relaxed": 2.29}, "calculated_static_permittivity_in_the_correction": 13.9, "charges": [{"charge": "+2", "starting_structures": "47, of which 6 shared their charge with a band, or had no bond to hold it", "it_is": "a peroxide ion", "bonds": ["O–O at 1.489 Å"], "its_anions": [{"atom": "O", "its_metals_(and_how_many_O_each_has)": "In at 2.17 Å (5 O), In at 2.22 Å (6 O)", "Bader_charge_e": -0.66}, {"atom": "O", "its_metals_(and_how_many_O_each_has)": "Ga at 1.91 Å (4 O), Zn at 2.04 Å (5 O)", "Bader_charge_e": -0.76}], "from_the_chosen_site_Å": 4.13, "film's_change": {"furthest_move": "O by 1.21 Å", "move_over_0.5_Å": "1 O, 1 Zn and 1 In", "bonds_broken": "1 Ga–O and 3 Zn–O", "bonds_made": "1 Zn–O"}, "atoms_within_3.5_Å_xyz": "O 0.29 -0.31 0.61; O -0.29 0.31 -0.61; Ga -0.37 2.21 -0.36; In 2.23 -0.54 -0.34; Zn -0.98 -0.73 -2.21; In -1.14 -1.77 1.47; O -2.31 0.04 1.69; O 0.18 2.53 1.32; O -1.96 -2.08 -0.64; O 1.49 -2.33 -1.06; Zn -3.01 0.52 -0.15; O 3.05 1.16 0.49; In -1.34 1.72 2.51; O -2.21 2.49 -0.38; O 2.41 0.21 -2.33", "its_own_atoms'_wavenumbers_cm⁻¹": [866, 555, 471, 314, 232, 166], "formation_energy_eV": {"r²SCAN": 2.5, "HSE06": 2.7, "DD-PBE0": 3.39, "HISS": 3.49, "HSE06, relaxed": 2.76}, "of_which_the_images'_correction_in_r²SCAN_eV": 0.39}, {"charge": "+1", "starting_structures": "11, of which 1 trapped their charge on other atoms", "atoms_with_at_least_0.1_of_the_hole's_spin": [{"atom": "O", "its_metals_(and_how_many_O_each_has)": "Ga at 2.00 Å (6 O), Zn at 2.05 Å (5 O), In at 2.17 Å (6 O), Ga at 2.34 Å (5 O)", "Bader_charge_e": -1.07, "spin": 0.41}, {"atom": "O", "its_metals_(and_how_many_O_each_has)": "Zn at 2.00 Å (4 O), Ga at 2.01 Å (6 O), Zn at 2.02 Å (5 O), Zn at 2.23 Å (5 O)", "Bader_charge_e": -1.1, "spin": 0.35, "from_the_first_Å": 2.41}], "from_the_chosen_site_Å": 2.52, "film's_change": {"furthest_move": "Zn by 0.21 Å"}, "atoms_within_3.5_Å_xyz": "O 0.00 0.00 0.00; Ga 0.70 1.58 1.01; Zn -0.56 -1.32 1.46; In -1.72 0.90 -0.97; Ga 2.05 -1.11 0.09; O -0.33 0.48 2.34; O 2.28 0.34 1.24; O 0.84 -2.51 0.18; O 0.04 1.46 -2.29; O -0.86 2.57 0.22; O -2.00 -2.11 0.40; Zn 0.89 -0.37 -2.79; O 2.49 -0.44 -1.65; O 1.80 2.53 -0.33; O -3.06 0.78 0.72; O -0.50 -1.73 -2.73; In -0.88 -2.98 -1.14; Zn -2.13 1.35 2.35", "formation_energy_eV": {"r²SCAN": 1.19, "HSE06": 1.65, "DD-PBE0": 2.01, "HISS": 2.23, "HSE06, relaxed": 1.62}, "of_which_the_images'_correction_in_r²SCAN_eV": 0.1, "the_hole_as_it_relaxed_in_HSE06_directly,_with_that_method's_lengths_and_spins": {"atoms_with_at_least_0.1_of_the_hole's_spin": [{"atom": "O", "its_metals_(and_how_many_O_each_has)": "Ga at 2.00 Å (6 O), Zn at 2.10 Å (5 O), In at 2.17 Å (6 O)", "spin": 0.51}, {"atom": "O", "its_metals_(and_how_many_O_each_has)": "Ga at 1.96 Å (6 O), Zn at 1.99 Å (4 O), Zn at 2.03 Å (5 O), Zn at 2.44 Å (5 O)", "spin": 0.41, "from_the_first_Å": 2.29}], "from_the_chosen_site_Å": 2.51, "from_the_other_charges'_forms_Å": {"+2": 6.5}, "film's_change": {"furthest_move": "Zn by 0.25 Å"}, "formation_energy_eV": {"HSE06, relaxed": 1.62}}}], "between_the_charges'_forms_in_r²SCAN_Å": {"+2 and +1": 6.5}, "levels_from_the_conduction_edge_eV": {"(+2/0)": {"r²SCAN": -1.25, "HSE06": -1.35, "DD-PBE0": -1.7, "HISS": -1.74, "HSE06, relaxed": -1.38}, "(+2/+1)": {"r²SCAN": -1.32, "HSE06": -1.06, "DD-PBE0": -1.38, "HISS": -1.25, "HSE06, relaxed": -1.15}, "(+1/0)": {"r²SCAN": -1.19, "HSE06": -1.65, "DD-PBE0": -2.01, "HISS": -2.23, "HSE06, relaxed": -1.62}}, "those_levels_over_the_valence_edge_eV": {"(+2/0)": {"r²SCAN": -0.11, "HSE06": 0.86, "DD-PBE0": 1.31, "HISS": 1.37, "HSE06, relaxed": 0.9}, "(+2/+1)": {"r²SCAN": -0.17, "HSE06": 1.16, "DD-PBE0": 1.62, "HISS": 1.86, "HSE06, relaxed": 1.14}, "(+1/0)": {"r²SCAN": -0.04, "HSE06": 0.57, "DD-PBE0": 0.99, "HISS": 0.88, "HSE06, relaxed": 0.67}}, "correlation_energy_U,_the_second_electron's_level_less_the_first's_eV": {"r²SCAN": 0.13, "HSE06": -0.59, "DD-PBE0": -0.63, "HISS": -0.98, "HSE06, relaxed": -0.47}, "notes": ["In r²SCAN the level (+2/0) is under the valence edge, so that charge's holes would rather be in the band.", "In r²SCAN the level (+2/+1) is under the valence edge, so that charge's holes would rather be in the band.", "In r²SCAN the level (+1/0) is under the valence edge, so that charge's holes would rather be in the band."], "note_on_the_runs": "A run of rough relaxations has up to four, with the time of all and the steps of the longest.", "run_times": ["rough r²SCAN relaxations of a search, in our DFT code, 25 runs (168 atoms): 145 to 2,726 s each on 4 vCPUs (AMD EPYC, Intel Xeon).", "relaxations with a learned potential, and not DFT (168 atoms): 8 s on one shared H100.", "r²SCAN relaxation and single point, in our DFT code, 3 runs (168 atoms): 272 to 626 s each on 8 vCPUs (AMD EPYC, Intel Xeon).", "single points in HSE06, DD-PBE0, HISS, with the search for lower states, in our DFT code, 2 runs (168 atoms): 44 to 126 s each on one H100.", "HSE06 relaxation and single point, in our DFT code, 3 runs (168 atoms): 26 to 57 s each on one H100.", "r²SCAN force constants by finite differences, in our DFT code, 2 runs (168 atoms): 421 to 760 s each on 8 vCPUs (Intel Xeon).", "rough r²SCAN relaxations of a search, in our DFT code (168 atoms): 52 s on 8 vCPUs (AMD EPYC).", "single points in HSE06, DD-PBE0, HISS, with the search for lower states, in our DFT code (168 atoms): 52 s on one H200.", "HSE06 relaxation and single point, in our DFT code (168 atoms): 31 s on one H200.", "single points in r²SCAN, HSE06, DD-PBE0, HISS, with the search for lower states, in our DFT code (168 atoms): 130 s on one H200.", "single points in HSE06, with the search for lower states, in our DFT code (168 atoms): 42 s on one H200."]}